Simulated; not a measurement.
{"formula": "Ni(SCN)2", "space_group": "C2/m", "property": "relaxed structure and formation energy", "method": {"name": "r²SCAN+rVV10", "program": "dft", "known_error": "On layered crystals in our tests, it missed measured formation enthalpies by 0.08 eV per atom and volumes by 1.9% on average. Its competing phases and elements may have used any of our builds. Put on one zero, their energies agreed within 0.13 meV per atom in nine of ten, but about one magnetic run in fifty ended in another state."}, "notes": ["A learned potential took the relaxation's first steps, and DFT finished it. No distortion of lower symmetry was looked for, except any that an order of spins or orbitals brings, so the crystal may be unstable against one.", "The hull is built from a list of measured and predicted phases of these elements, in the same method. Most of those were relaxed by a learned potential and then loosely by DFT, which in a few left the potential's cell as it was.", "In our tests the cohesive energies of 22 transition metals missed by 0.4 eV per atom on average, and a compound carries its elements' errors in proportion.", "Our list of phases has no other structure of this formula, so none was compared.", "Its gap is called direct or indirect in the zone of the magnetic cell, which is twice as large as the crystal's primitive cell and folds its bands.", "Without a U, the gap in r²SCAN+rVV10 of a compound with moments on an open d shell can be several times too narrow.", "r²SCAN+rVV10 can choose the wrong magnetic order, or give one to a crystal that really has none."], "values": {"formation_energy_eV_per_atom": 0.102, "energy_above_hull_meV_per_atom": 313, "cohesive_energy_eV_per_atom": 5.05, "band_gap_eV": 1.48, "gap_is_direct": false, "least_direct_gap_eV": 1.77, "density_g_per_cm3": 2.66, "volume_Å3_per_atom": 15.62, "magnetic_order": "antiferromagnetic", "kind_of_order_is_decided_in_this_method": true, "net_moment_μB_per_formula_unit": 0.0, "dimensions_of_bonding": 2, "is_polar": false, "nearest_neighbours_Å": {"C–N": 1.16, "C–S": 1.64, "Ni–N": 1.95}, "neighbours": {"Ni": "2 N at 1.95 Å (180° apart) and 4 S at 2.50 Å [NiN₂S₄ octahedron]", "C": "1 N at 1.16 Å and 1 S at 1.64 Å (N–C–S 178°)", "N": "1 C at 1.16 Å and 1 Ni at 1.95 Å (C–N–Ni 162°)", "S": "1 C at 1.64 Å and 2 Ni at 2.50 Å"}, "shortest_distances_of_other_pairs_Å": {"Ni–Ni": 3.61}, "lowest_mixture_of_other_formulas": [{"formula": "NiS2", "space_group": "Pa-3", "share_of_atoms": 0.429, "formation_energy_eV_per_atom": -0.46, "structure_is_from": "the Materials Project"}, {"formula": "N2", "space_group": "P4_2/mnm", "share_of_atoms": 0.286, "formation_energy_eV_per_atom": -0.047, "structure_is_from": "the Materials Project"}, {"formula": "C", "share_of_atoms": 0.286}], "energy_above_that_mixture_meV_per_atom": 313}, "measured": ["Measured at 2 K: a = 10.507 Å, b = 3.619 Å, c = 6.163 Å and β = 107.51° (Bassey et al., Inorganic Chemistry, 2020; COD 4350775). The relaxed volume is 2.2% smaller. In the measured cell, the relaxed fractional coordinates put every atom within 0.09 Å of its measured place.", "The measured magnetic order is antiferromagnetic, with ferromagnetic layers stacked antiferromagnetically, at 1.5 K, by neutron diffraction, on a powder (Bassey et al., arXiv:2003.03448, 2020).", "The measured ordered moment of its Ni atoms is 1.75 μB, at 1.5 K, by neutron diffraction, on a powder (Bassey et al., arXiv:2003.03448, 2020).", "The measured Néel temperature is 54 K, by magnetic susceptibility, on a powder (Bassey et al., arXiv:2003.03448, 2020).", "The measured direction of the moments is roughly along the Ni–N bonds, at 1.5 K, by neutron diffraction, on a powder (Bassey et al., arXiv:2003.03448, 2020).", "The measured Weiss temperature is 29 K, from the magnetic susceptibility, on a powder (Bassey et al., arXiv:2003.03448, 2020).", "A real order can be non-collinear, or repeat over a longer distance than any of the few arrangements that are calculated.", "An ordered moment that is measured by neutrons includes the orbital part, and in an antiferromagnet is lowered by zero-point fluctuations of the spins, while a calculated one is the spin within a sphere.", "Measured: band gap 2.5 eV (powder, diffuse reflectance).", "Measured: formation enthalpy 22.8 kcal/mol, or 0.141 eV/atom (298 K).", "Measured: formation enthalpy 22.8 kcal/mol (298 K).", "Measured: volume 15.96 Å³/atom (2 K, diffraction)."], "structure": {"cell": {"a": 10.399, "b": 3.607, "c": 6.087, "beta": 106.73}, "sites": [["Ni", "2a", 0, 0, 0], ["C", "4i", 0.2347, 0, 0.7869], ["N", "4i", 0.1327, 0, 0.8304], ["S", "4i", 0.3812, 0, 0.7349]], "relaxed_in": "r²SCAN+rVV10", "before_relaxation": {"source": "a measured one from the Crystallography Open Database", "space_group": "C2/m", "cell": {"a": 10.507, "b": 3.619, "c": 6.163, "beta": 107.51}, "sites": [["Ni", "2a", 0, 0, 0], ["C", "4i", 0.2367, 0, 0.7914], ["N", "4i", 0.1325, 0, 0.8301], ["S", "4i", 0.3778, 0, 0.7457]]}}, "notes_on_the_results": {"notes": ["Through its 2 N and 4 S, Ni shares edges with 2 Ni. That count leaves out C.", "The strongest bonds, judged by their lengths, form layers, and the shortest contact between those is C–S at 3.55 Å.", "The formation energy is relative to ferromagnetic fcc Ni, graphite, N₂ molecules and orthorhombic S₈."]}, "run_times": {"relaxation_and_ground_state": ["r²SCAN+rVV10 single point, 9 runs: from 6 s (7 atoms, 72 k-points, spin-polarised) to 13 s (14 atoms, 54 k-points, spin-polarised, light settings) on 4 vCPUs, summing to 76 s.", "r²SCAN+rVV10 single point, 4 runs (spin-polarised, light settings): from 5 s (14 atoms, 60 k-points) to 10 s (28 atoms, 48 k-points) on 16 vCPUs, summing to 29 s.", "r²SCAN+rVV10 relaxation, 2 runs (7 atoms, spin-polarised): 11 s (100 k-points, 2 steps) and 29 s (72 k-points, 10 steps) on 4 vCPUs (Intel Xeon).", "r²SCAN+rVV10 relaxation (7 atoms, 360 k-points, spin-polarised, 3 steps): 8 s on 16 vCPUs (AMD EPYC).", "r²SCAN+rVV10 relaxation (14 atoms, 180 k-points, spin-polarised, 6 steps): 4 s on one H100 GPU.", "r²SCAN+rVV10 single point with band energies, 2 runs (14 atoms, 180 k-points, spin-polarised): 12 s (bands at 30 k-points) and 16 s (bands at 104 k-points) on 16 vCPUs (Intel Xeon).", "r²SCAN+rVV10 single point with band energies (14 atoms, 180 k-points, bands at 47 k-points, spin-polarised): 29 s on 4 vCPUs (Intel Xeon 6975P-C).", "Together these used 27 vCPU-minutes and 4 s of an H100."]}}